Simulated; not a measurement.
{"formula": "Ba2CeS4", "space_group": "Pbam", "property": "spin–orbit splittings at the band edges", "method": {"name": "r²SCAN with spin–orbit coupling", "program": "dft", "known_error": "In our tests on 11 semiconductors with no atom heavier than tellurium, r²SCAN's split-off energies were typically 5% under the measured ones (in Carrier and Wei, arXiv:cond-mat/0403409), while its gaps are usually too narrow, and its spin splittings have had only one test against measurement (Sakano et al., arXiv:1205.3005)."}, "notes": ["The bands, and so the gap, were made self-consistent with spin–orbit coupling, with no atom moved.", "The crystal has an inversion, which with time reversal keeps every level twofold, so no band's spins are split.", "Coordinates of k are in the reciprocal axes of the conventional cell.", "The remaining notes are on the crystal's structure and ground state.", "r²SCAN leaves the 4f electron of trivalent Ce at the Fermi level, which can make an insulator a metal. A partly filled 4f shell has several states in r²SCAN, and a calculation can end in one that is up to 0.1 eV per atom above the lowest.", "The gap in r²SCAN+rVV10 is typically 20 to 30% too narrow, by our tests."], "caution": "The crystal's structure or ground state is in some doubt; see the notes after the results.", "values": {"r²SCAN_gap_without_the_coupling_eV": 1.39, "r²SCAN_gap_with_the_coupling_eV": 1.27, "valence_top_at": "Γ", "conduction_bottom_at": "near k = (0.33, 0, 0.5)", "valence_spin_splitting_meV": 0, "valence_spin_splitting_coefficient_α_eV_Å": 0, "conduction_spin_splitting_meV": 0, "conduction_spin_splitting_coefficient_α_eV_Å": 0}, "structure": {"cell": {"a": 7.717, "b": 12.336, "c": 4.35}, "sites": [["Ba", "4g", 0.08, 0.3193, 0], ["Ce", "2b", 0, 0, 0.5], ["S", "4g", 0.2164, 0.0509, 0], ["S", "4h", 0.1343, 0.8016, 0.5]], "relaxed_in": "r²SCAN+rVV10", "starting_structure": "a calculated one from the Alexandria database"}, "ground_state": {"method": "r²SCAN+rVV10", "program": "dft", "energy_above_hull_meV_per_atom": 6, "magnetic_order": "none"}, "notes_on_the_results": {"notes": ["Without the coupling, neither edge is a threefold level that lies clear of the other bands, so no split-off energy is given.", "The remaining notes are on the crystal's structure and ground state.", "Its Ce comes out tetravalent, with no moment, which is doubtful in a compound without N, O, F or Cl: in our tests Ce was trivalent in all 30 such compounds that had a gap and a measured structure, though most of their formulas ask for that. So the real crystal, if it exists, may have moments on Ce, and then a narrower gap or none, whatever the method's usual error."]}, "run_times": {"this_property": ["r²SCAN single point, 2 runs (14 atoms): 15 s (30 k-points) and 25 s (135 k-points) on 4 vCPUs (Intel Xeon).", "r²SCAN single point with band energies (14 atoms, 30 k-points, bands at 49 k-points): 7 s on 16 vCPUs (AMD EPYC).", "r²SCAN single point with band energies (14 atoms, 30 k-points, bands at 20 k-points): 18 s on 4 vCPUs (Intel Xeon).", "r²SCAN+SOC single point with band energies (14 atoms, 30 k-points, with a search for the band edges over many further k-points): 16 s on 16 vCPUs (AMD EPYC).", "Together these used 10 vCPU-minutes."]}}